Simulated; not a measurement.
{"formula": "ZrCuGe2", "space_group": "P4/nmm", "property": "plasma frequency and Fermi velocity", "method": {"name": "r²SCAN", "program": "The DFT code and BoltzTraP2 26.3.1", "known_error": "In our tests on 28 metals, its plasma frequencies missed the measured ones by 13% in the median and were mostly too high, most of all in the magnets Fe and FeSn, at 1.7 and 2.6 times the measured."}, "notes": ["BoltzTraP2 interpolated the bands from 936 irreducible k-points. The sums over the Fermi surface are at 300 K, without spin–orbit coupling. The plasma frequency is Drude's, unscreened. All electrons are taken to have one mean free path λ, which isn't calculated. Correlations that make electrons heavier are left out."], "structure": {"origin_choice": 2, "cell": {"a": 3.787, "c": 9.201}, "sites": [["Zr", "2c", 0.25, 0.25, 0.2624], ["Cu", "2a", 0.75, 0.25, 0], ["Ge", "2b", 0.75, 0.25, 0.5], ["Ge", "2c", 0.25, 0.25, 0.8293]], "relaxed_in": "r²SCAN", "starting_structure": "a calculated one from the Materials Project"}, "values": {"plasma_frequency_eV": 4.53, "rms_fermi_velocity_1e5_m_per_s": 5.73, "resistivity_times_mean_free_path_1e-16_ohm_m2": 14.7, "lowest_plasma_frequency_eV": 3.55, "highest_plasma_frequency_eV": 4.95, "resistivity_times_mean_free_path_along_best_axis_1e-16_ohm_m2": 12.6, "resistivity_times_mean_free_path_along_worst_axis_1e-16_ohm_m2": 22.1}, "ground_state": {"method": "r²SCAN", "program": "dft", "energy_above_hull_meV_per_atom": 0, "magnetic_order": "none"}, "notes_on_the_results": {"notes": ["The plasma frequency is 4.95 eV in the ab plane and 3.55 along c, with a root mean square of 4.53.", "The resistivity times λ is 12.6 × 10⁻¹⁶ Ω m² in the ab plane and 22.1 along c, with a harmonic mean of 14.7."]}, "run_times": {"this_property": ["r²SCAN single point with band energies, 2 runs (8 atoms, 384 k-points): 10 s (bands at 72 k-points) and 26 s (bands at 147 k-points) on 4 vCPUs (AMD EPYC).", "r²SCAN single point with band energies, 5 runs (8 atoms, 384 k-points): from 7 s (bands at 320 k-points) to 18 s (bands at 936 k-points) on 16 vCPUs (AMD EPYC), summing to 52 s.", "BoltzTraP2, band interpolation and Boltzmann transport, 4 runs (8 atoms, 4 bands): from 4 s (72 irreducible k-points) to 10 s (936 irreducible k-points) on 4 vCPUs (AMD EPYC), summing to 25 s.", "Together these used 18 vCPU-minutes."]}}